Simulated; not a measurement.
{"formula": "GeSi", "space_group": "P-6m2", "property": "refractive index and optical absorption", "method": {"name": "r²SCAN by independent particles, moved to HSE06's gap, without excitons, local fields, phonons or spin–orbit coupling", "program": "dft", "known_error": "In our tests on 54 crystals with direct gaps over 1.2 eV, it missed the refractive index measured below the gap by 3% on average, while Abbe numbers were about a quarter too high, and absorption near the edge was often only half the measured."}, "caution": "Some of these results are doubtful; see the notes after them.", "structure": {"cell": {"a": 3.907, "c": 6.454}, "sites": [["Ge", "2g", 0, 0, 0.191], ["Si", "2h", "1/3", "2/3", 0.3166]], "relaxed_in": "r²SCAN", "starting_structure": "a calculated one from the Alexandria database"}, "values": {"refractive_index_at_long_wavelengths": 3.48, "electronic_permittivity": 12.1, "refractive_index_at_589_nm": 4.06, "refractive_index_at_589_nm_by_polarisation": {"across c": 3.96, "along c": 4.25}, "birefringence_at_long_wavelengths": 0.148, "birefringence_at_589_nm": 0.291, "abbe_number": null, "onset_of_direct_absorption_at_1_per_μm_eV": 2.3, "onset_above_band_gap_eV": 1.4, "onset_of_direct_absorption_at_10_per_μm_eV": 2.73, "direct_absorption_at_589_nm_per_μm": 0.28, "efficiency_of_an_ideal_solar_cell_0.5_μm_thick_by_direct_absorption_percent": 6.4}, "ground_state": {"method": "r²SCAN", "program": "dft", "energy_above_hull_meV_per_atom": 24, "magnetic_order": "none"}, "notes_on_the_results": {"notes": ["Every transition is moved up by 0.30 eV, which makes the least direct gap 1.12 eV, as in HSE06. The band gap in HSE06 is 0.90 eV, and without phonons nothing is absorbed between the two.", "The transition across r²SCAN's least direct gap, at Γ, is forbidden or nearly so: its Kane energy 2|p|²/m is under 0.01 eV. The first transition at that point whose mean Kane energy is 1 eV or more lies 1.10 eV higher.", "Direct absorption that is under 1 per μm, but can still matter in a thick piece, begins at the least direct gap of 1.12 eV.", "Some polarisation reaches 1 per μm at 2.27 eV, and at 2.40 eV all of them do, a spread of 0.13 eV. By axis, it is first reached at 2.27 eV across c and 2.40 eV along c.", "Up to 8 eV, the mean ε₂, smoothed, has a peak of 32 at 3.8 eV.", "Light of 589 nm lies above the direct gap, so the index there is the real part of a complex one, which we haven't tested and which can change fast with the wavelength. The mean index rises by 0.6974 from 656 to 486 nm, for an Abbe number of 4.4, which doesn't count, since the crystal absorbs at or near those wavelengths.", "Sunlight (AM1.5G) offers 52.1 mA/cm² above the band gap of 0.90 eV, of which a film 500 nm thick on a mirror, with no reflection at its front, absorbs 12.1 by direct transitions. With only the radiative loss of a perfect absorber with that gap, a film's efficiency would be 6.4%.", "Spin–orbit coupling, which is left out, narrows the band gap by 0.06 eV, and may move the onsets by as much.", "The onsets share the error of HSE06's gap. In our tests on 27 semiconductors to which it gave under 1 eV, HSE06 missed the measured gap by 0.2 eV on average.", "The remaining notes are on the crystal's structure and ground state.", "Another structure of this formula, one from the Materials Project in space group P2_1, lies 16 meV per atom below the crystal.", "At its size, the gap in r²SCAN is typically 20 to 40% too narrow, by our tests, and can be under half the real one."]}, "run_times": {"this_property": ["HSE06 single point with band energies (4 atoms, 245 k-points, bands at 3 k-points): 12 s on 16 vCPUs (AMD EPYC).", "r²SCAN single point with independent-particle optics, 2 runs (4 atoms, 486 k-points): 6 s (1 k-point for the optics, 7 empty bands) and 36 s (17 empty bands) on 4 vCPUs (AMD EPYC).", "Together these used 6.0 vCPU-minutes."]}}